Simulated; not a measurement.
{"formula": "CsCoZrSe3", "space_group": "P2_1/m", "property": "band gap", "method": {"name": "HSE06, without phonons or spin–orbit coupling", "program": "dft", "known_error": "In our tests on 44 magnetic insulators of 3d metals, HSE06 missed the measured gap, mostly an edge of absorption, by 0.7 eV on average, and was usually too wide."}, "notes": ["HSE06 can open a false gap in a magnetic chalcogenide, pnictide or intermetallic compound of V, Cr, Fe, Co or Ni that is really a metal, or make a real gap far too wide: in one of our tests three times the measured one.", "Coordinates of k are in the reciprocal axes of the conventional cell.", "The remaining notes are on the crystal's structure and ground state.", "r²SCAN's large moments can open a gap in a chalcogenide or pnictide of Fe, Co or Ni that is really a metal, as FeSe is, though a real gap may also be over twice as wide.", "r²SCAN+rVV10 can choose the wrong magnetic order, or give one to a crystal that really has none."], "values": {"band_gap_eV": 0.98, "gap_type": "indirect", "valence_top_at": "Γ", "conduction_bottom_at": "zone-boundary point k = (0, 0, 0.5)", "least_direct_gap_eV": 1.15, "least_direct_gap_at": "Γ"}, "structure": {"cell": {"a": 9.373, "b": 3.862, "c": 10.004, "beta": 115.81}, "sites": [["Cs", "2e", 0.238, 0.25, 0.2571], ["Co", "2e", 0.0814, 0.25, 0.6072], ["Zr", "2e", 0.6919, 0.25, 0.1625], ["Se", "2e", 0.12, 0.25, 0.8619], ["Se", "2e", 0.5219, 0.25, 0.8558], ["Se", "2e", 0.7926, 0.25, 0.4533]], "relaxed_in": "r²SCAN+rVV10", "starting_structure": "a calculated one from the Alexandria database"}, "ground_state": {"method": "r²SCAN+rVV10", "program": "dft", "energy_above_hull_meV_per_atom": 0, "band_gap_eV": 0.55, "magnetic_order": "antiferromagnetic"}, "run_times": {"this_property": ["HSE06 single point with band energies, 2 runs (12 atoms, 30 k-points, bands at 5 k-points, spin-polarised): 1.8 to 1.9 min each on 16 vCPUs (Intel Xeon).", "PBEsol+U single point, 2 runs (12 atoms, 12 k-points, spin-polarised): 18 to 19 s each on 4 vCPUs (Intel Xeon).", "PBEsol+U search for the lowest filling of the orbitals (12 atoms, 12 k-points, spin-polarised, light settings): 1.8 min on 4 vCPUs (Intel Xeon).", "Together these used 67 vCPU-minutes."]}}